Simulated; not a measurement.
{"formula": "Co6CuP4", "space_group": "P-6m2", "property": "magnetic ground state among collinear orders", "method": {"name": "r²SCAN", "program": "dft", "known_error": "On metals of V to Ni other than oxides and halides in our tests, it told rightly whether a magnet has a net moment or is an antiferromagnet in 82 of 96, made strong magnets' net moments 14% too large on average, and gave moments to 13 of 22 that have no magnetic order. Its competing phases and elements may have used any of our builds. Put on one zero, their energies agreed within 0.13 meV per atom in nine of ten, but about one magnetic run in fifty ended in another state."}, "notes": ["The moments are spins alone, and a site's is that within a sphere whose radius is about 0.4 of its atom's shortest bond.", "A label such as Co1 counts that element's sites, in the structure's order.", "r²SCAN puts the magnetic metals Cr, Fe and Co too low in energy beside many of their compounds, so one that has been made can seem unstable, most of all where that element is among its competing phases.", "Plain r²SCAN's moments in the antiferromagnetic metals that we tested were about right where the measured ones are large, but 1 to 2 μB too high where those are about 2 μB or less. Plain r²SCAN also gives moments, small or large, to many metals that have no magnetic order."], "caution": "Some of these results are doubtful; see the notes after them.", "structure": {"cell": {"a": 6.521, "c": 3.248}, "sites": [["Co", "3j", 0.536, 0.464, 0], ["Co", "3k", 0.1961, 0.8039, 0.5], ["Cu", "1a", 0, 0, 0], ["P", "1c", "1/3", "2/3", 0], ["P", "3k", 0.8175, 0.1825, 0.5]], "relaxed_in": "r²SCAN", "starting_structure": "a calculated one, made by putting other elements into a structure from the Materials Project or the Crystallography Open Database and relaxing it with the learned potential PET-OMat"}, "values": {"magnetic_order": "antiferromagnetic", "kind_of_order_is_decided_in_this_method": true, "net_moment_μB_per_formula_unit": 0.0, "site_moments_μB": {"Co1": [0.57, -0.57, 0.47, -0.47]}, "list_of_orders": [{"order": "the ground state's order (spins opposed in all of the Co1–Co1 pairs at 3.24 Å and 2/3 at 3.96 Å)", "energy_meV_per_magnetic_atom": -5.1}, {"order": "parallel spins (0.4 μB on Co)", "energy_meV_per_magnetic_atom": 0}, {"order": "spins opposed in none of the Co1–Co1 pairs at 3.24 Å and 2/3 at 3.96 Å", "energy_meV_per_magnetic_atom": 1.6}, {"order": "spins opposed in all of the Co1–Co1 pairs at 3.24 Å and none at 3.96 Å", "energy_meV_per_magnetic_atom": 4.3}]}, "ground_state": {"method": "r²SCAN", "program": "dft", "energy_above_hull_meV_per_atom": 19}, "notes_on_the_results": {"notes": ["By their coarse meshes of k-points, the list's energies can be several meV off.", "Spins are parallel out to 2.56 Å, and opposed in all of the Co1–Co1 pairs at 3.25 Å and in 2/3 at 3.97 Å. The spins form (101) layers 1.1 to 1.7 Å apart, two up and two down.", "This is the lowest state found from seven collinear starts. The list's distances and energies, per magnetic atom, are from rougher runs with fewer k-points, on the structure relaxed from parallel spins. With the two compared states relaxed and with the full k-points, this state lies 5.8 meV per magnetic atom below parallel spins. The list leaves out the state without moments, which lies at +22. The atoms that count as magnetic here are half of the Co."]}}